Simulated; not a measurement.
{"material": "Cu(001) on S-ended Ti₂SC(0001) (211 MAX structure)", "family": "metal films on conducting carbides and nitrides", "design": {"metal": "Cu(001)", "substrate": "Ti2SC(0001):S"}, "interface": "Cu(001) on S-ended Ti₂SC(0001) (211 MAX structure)", "metal_structure": "fcc", "model": "A clean film on a clean face, at 0 K. It is strained to a common cell with at least six of its atoms to a layer, and never to a smaller one or a multiple of that, even where the two lattices match, so it usually meets the face at many different sites. The work of adhesion is the work to part them, or twice the metal's surface energy if that is less. The contact angle follows from it by the Young–Dupré equation.", "method": "r²SCAN+rVV10 with PAW at 450 eV, in the DFT code. The learned potential PET-MAD searched for the face's reconstruction and the film's placing, and DFT relaxed the lowest that it found, with the ceramic's lower half held and the film's outer layers rigid. There is no dipole correction. Each material's crystal and surface energy, and an insulator's band edges, were calculated once beforehand, and aren't among this design's timed runs.", "check_against_measurements": {"summary": "The work of adhesion was compared with published wetting, mostly read at second hand (Samsonov 1980, Xiao 1996, Nicholas 1998, Frage 2002, and others). Nearly all is of liquid drops, whose works were divided by 0.78, the median ratio of the liquids' measured tensions to the calculated surface energies. Only six pairs on these crystals were scored, too few for a verdict. Changes between Ag, Cu, Co and Ni on TiN were 0.89 J/m² off, against 1.68 for predicting none. The one change of substrate was 2.7 J/m² off, against a single doubtful angle for Co on ZrN, so the least change is supported only for a change of metal. On TiN and TiC, Ag, Cu, Co and Sn came out 0.5 to 1.2 J/m² too high. Pairs that reacted in the laboratory or were disputed were left out, though some are allowed here, such as Co on TiC. The angle was not scored, and the height is unchecked. Those six are all on the rock salt structure. Two that were found later, Cu on Mo₂C and Ag on Ti₂SnC, were missed by 0.1 and 0.2 J/m². The second was calculated to wet fully, so its value is just twice silver's surface energy. The other structures are unchecked, as are films of Sb, Bi and compounds.", "properties": {"work of adhesion": {"bar": "missed, with an error in a change of 1.30 J/m² where at most 0.45 was allowed, on 4 independent changes where 8 were needed", "least_change_taken_as_resolved": "1.5 J/m²"}}}, "known_limit": "The work to part is the strained film's, while the metal's surface energy is the unstrained one. The contact angle, the cap on the work of adhesion and any interface energy therefore mix the two, and may be biased where the strain changes the film's area by over 5%, as it does in this cell. The size of that bias wasn't calculated.", "warnings": ["This face's ending names its highest atoms, or an ionic crystal's highest cation, which needn't make up its whole outer plane."], "work_of_adhesion_J_per_m2": 2.08, "work_to_part_J_per_m2": 2.08, "work_to_part_before_sides_relax_J_per_m2": 2.24, "work_to_part_by_PET_MAD_J_per_m2": 1.5, "given_back_as_sides_relax_J_per_m2": {"film": 0.03, "ceramic": 0.14}, "contact_angle_degrees": 88, "metal_surface_energy_J_per_m2": 2.02, "ceramic_surface_energy_mean_of_both_faces_J_per_m2": 2.76, "first_layer_above_highest_ceramic_atom_angstrom": 1.99, "first_layer_to_nearest_ceramic_atom": {"Cu–S": {"least_angstrom": 2.21, "mean_angstrom": 2.35, "film_atoms": 15, "film_atoms_near_the_least": 15, "near_means_within_angstrom": 0.35}, "Cu–Ti": {"least_angstrom": 3.53, "mean_angstrom": 3.83, "film_atoms": 15, "film_atoms_near_the_least": 9, "near_means_within_angstrom": 0.35}, "Cu–C": {"least_angstrom": 4.81, "mean_angstrom": 4.96, "film_atoms": 15, "film_atoms_near_the_least": 14, "near_means_within_angstrom": 0.35}}, "in_the_top_angstrom_of_a_cell_of_the_bare_face": "1 S", "area_angstrom2": 88.4, "film_principal_strains": [-0.017, -0.0541], "angle_as_laid_between_film_shortest_in_plane_bond_and_face_shortest_repeat_degrees": 4.3, "k_mesh": [5, 2, 1], "crystals": ["Ti₂SC is indexed in P63/mmc, with a = 3.195 Å, c = 11.201 Å, as DFT relaxed it. It started from the Crystallography Open Database's entry 9008971, which PET-MAD relaxed first."], "structure_relaxed_by_PET_MAD": {"cell_angstrom": [[4.793, -2.767, 0.0], [7.989, 13.837, 0.0], [0.0, 0.0, 28.083]], "elements": ["S", "S", "S", "S", "S", "S", "S", "S", "S", "S", "Ti", "Ti", "Ti", "Ti", "Ti", "Ti", "Ti", "Ti", "Ti", "Ti", "C", "C", "C", "C", "C", "C", "C", "C", "C", "C", "Ti", "Ti", "Ti", "Ti", "Ti", "Ti", "Ti", "Ti", "Ti", "Ti", "S", "S", "S", "S", "S", "S", "S", "S", "S", "S", "Ti", "Ti", "Ti", "Ti", "Ti", "Ti", "Ti", "Ti", "Ti", "Ti", "C", "C", "C", "C", "C", "C", "C", "C", "C", "C", "Ti", "Ti", "Ti", "Ti", "Ti", "Ti", "Ti", "Ti", "Ti", "Ti", "Cu", "Cu", "Cu", "Cu", "Cu", "Cu", "Cu", "Cu", "Cu", "Cu", "Cu", "Cu", "Cu", "Cu", "Cu", "Cu", "Cu", "Cu", "Cu", "Cu", "Cu", "Cu", "Cu", "Cu", "Cu", "Cu", "Cu", "Cu", "Cu", "Cu", "Cu", "Cu", "Cu", "Cu", "Cu", "Cu", "Cu", "Cu", "Cu", "Cu", "Cu", "Cu", "Cu", "Cu", "Cu", "Cu", "Cu", "Cu", "Cu", "Cu", "Cu", "Cu", "Cu", "Cu", "Cu", "Cu", "Cu", "Cu", "Cu", "Cu"], "positions_angstrom": [[9.582, 7.397, 14.931], [7.983, 10.151, 14.94], [7.998, 4.643, 14.944], [6.392, 7.385, 14.902], [6.384, 1.837, 14.978], [4.788, 4.65, 14.995], [4.798, -0.941, 15.006], [3.218, 1.825, 14.985], [11.182, 10.129, 14.917], [9.57, 12.89, 14.955], [7.99, 6.467, 13.354], [6.389, 9.229, 13.36], [6.39, 3.697, 13.395], [4.792, 6.468, 13.364], [4.798, 0.917, 13.39], [3.198, 3.691, 13.4], [11.185, 11.985, 13.382], [1.601, 0.913, 13.396], [9.583, 9.224, 13.357], [7.988, 11.987, 13.36], [11.184, 8.304, 12.153], [9.593, 11.072, 12.16], [9.586, 5.536, 12.155], [7.987, 8.305, 12.151], [7.983, 2.765, 12.185], [6.388, 5.532, 12.169], [6.399, -0.002, 12.193], [4.796, 2.766, 12.192], [12.787, 11.072, 12.173], [3.199, -0.0, 12.186], [9.588, 7.382, 11.054], [7.99, 10.15, 11.056], [7.983, 4.61, 11.064], [6.389, 7.381, 11.054], [6.392, 1.845, 11.08], [4.791, 4.608, 11.076], [4.798, -0.92, 11.079], [3.197, 1.847, 11.081], [11.188, 10.154, 11.06], [1.604, -0.917, 11.07], [7.989, 6.457, 9.363], [6.391, 9.224, 9.363], [6.391, 3.69, 9.363], [4.793, 6.457, 9.363], [4.793, 0.922, 9.363], [3.196, 3.69, 9.363], [3.196, -1.845, 9.363], [1.598, 0.922, 9.363], [9.586, 9.224, 9.363], [7.989, 11.992, 9.363], [9.586, 7.38, 7.686], [7.989, 10.147, 7.686], [7.989, 4.612, 7.686], [6.391, 7.38, 7.686], [6.391, 1.845, 7.686], [4.793, 4.612, 7.686], [4.793, -0.922, 7.686], [3.196, 1.845, 7.686], [11.184, 10.147, 7.686], [1.598, -0.922, 7.686], [11.184, 8.302, 6.503], [9.586, 11.07, 6.503], [9.586, 5.535, 6.503], [7.989, 8.302, 6.503], [7.989, 2.768, 6.503], [6.391, 5.535, 6.503], [6.391, 0.0, 6.503], [4.793, 2.768, 6.503], [4.793, -2.767, 6.503], [3.195, 0.0, 6.503], [7.988, 6.458, 5.5], [6.39, 9.225, 5.5], [6.39, 3.69, 5.5], [4.793, 6.458, 5.5], [4.793, 0.923, 5.5], [3.195, 3.69, 5.5], [3.195, -1.844, 5.5], [1.597, 0.923, 5.5], [9.586, 9.225, 5.5], [7.988, 11.992, 5.5], [16.315, 11.769, 17.076], [13.863, 11.938, 17.003], [16.226, 9.362, 16.981], [16.457, 14.125, 17.034], [18.777, 11.566, 17.045], [19.024, 16.308, 17.031], [16.612, 16.509, 17.068], [18.943, 13.914, 17.083], [19.131, 18.714, 17.109], [21.45, 16.137, 17.099], [21.632, 20.973, 17.074], [19.221, 21.138, 16.991], [21.601, 18.549, 17.088], [21.776, 23.383, 17.098], [24.091, 20.8, 17.112], [17.501, 10.45, 18.894], [15.064, 10.642, 18.91], [12.61, 10.827, 18.92], [17.62, 12.842, 18.934], [15.15, 13.033, 18.911], [20.186, 15.041, 18.922], [17.745, 15.226, 18.91], [15.298, 15.414, 18.921], [20.295, 17.446, 18.92], [17.846, 17.631, 18.933], [22.839, 19.673, 18.917], [20.394, 19.851, 18.916], [17.957, 20.033, 18.909], [22.939, 22.08, 18.912], [20.483, 22.258, 18.91], [16.344, 11.736, 20.803], [13.894, 11.921, 20.803], [16.238, 9.338, 20.803], [16.451, 14.135, 20.803], [18.794, 11.552, 20.803], [19.007, 16.349, 20.803], [16.557, 16.533, 20.803], [18.901, 13.95, 20.803], [19.114, 18.747, 20.803], [21.457, 16.164, 20.803], [21.67, 20.961, 20.803], [19.22, 21.145, 20.803], [21.564, 18.563, 20.803], [21.776, 23.359, 20.803], [24.12, 20.776, 20.803], [17.516, 10.445, 22.583], [15.066, 10.63, 22.583], [12.616, 10.814, 22.583], [17.622, 12.843, 22.583], [15.173, 13.028, 22.583], [20.179, 15.057, 22.583], [17.729, 15.242, 22.583], [15.279, 15.426, 22.583], [20.285, 17.456, 22.583], [17.836, 17.64, 22.583], [22.842, 19.67, 22.583], [20.392, 19.854, 22.583], [17.942, 20.038, 22.583], [22.948, 22.068, 22.583], [20.498, 22.252, 22.583]]}, "structure_relaxed_by_DFT": {"cell_angstrom": [[4.793, -2.767, 0.0], [7.989, 13.837, 0.0], [0.0, 0.0, 28.083]], "elements": ["S", "S", "S", "S", "S", "S", "S", "S", "S", "S", "Ti", "Ti", "Ti", "Ti", "Ti", "Ti", "Ti", "Ti", "Ti", "Ti", "C", "C", "C", "C", "C", "C", "C", "C", "C", "C", "Ti", "Ti", "Ti", "Ti", "Ti", "Ti", "Ti", "Ti", "Ti", "Ti", "S", "S", "S", "S", "S", "S", "S", "S", "S", "S", "Ti", "Ti", "Ti", "Ti", "Ti", "Ti", "Ti", "Ti", "Ti", "Ti", "C", "C", "C", "C", "C", "C", "C", "C", "C", "C", "Ti", "Ti", "Ti", "Ti", "Ti", "Ti", "Ti", "Ti", "Ti", "Ti", "Cu", "Cu", "Cu", "Cu", "Cu", "Cu", "Cu", "Cu", "Cu", "Cu", "Cu", "Cu", "Cu", "Cu", "Cu", "Cu", "Cu", "Cu", "Cu", "Cu", "Cu", "Cu", "Cu", "Cu", "Cu", "Cu", "Cu", "Cu", "Cu", "Cu", "Cu", "Cu", "Cu", "Cu", "Cu", "Cu", "Cu", "Cu", "Cu", "Cu", "Cu", "Cu", "Cu", "Cu", "Cu", "Cu", "Cu", "Cu", "Cu", "Cu", "Cu", "Cu", "Cu", "Cu", "Cu", "Cu", "Cu", "Cu", "Cu", "Cu"], "positions_angstrom": [[9.576, 7.401, 14.886], [7.983, 10.152, 14.895], [8.004, 4.655, 14.898], [6.39, 7.393, 14.854], [6.383, 1.838, 14.935], [4.79, 4.661, 14.975], [4.798, -0.946, 14.992], [3.221, 1.817, 14.944], [11.18, 10.114, 14.868], [9.564, 12.878, 14.911], [7.988, 6.464, 13.312], [6.387, 9.224, 13.322], [6.391, 3.698, 13.357], [4.789, 6.467, 13.321], [4.797, 0.922, 13.35], [3.199, 3.691, 13.363], [11.184, 11.979, 13.351], [1.601, 0.912, 13.36], [9.581, 9.223, 13.315], [7.986, 11.988, 13.319], [11.181, 8.302, 12.147], [9.591, 11.07, 12.155], [9.585, 5.534, 12.147], [7.984, 8.304, 12.144], [7.98, 2.764, 12.182], [6.385, 5.531, 12.165], [6.396, -0.003, 12.194], [4.793, 2.766, 12.19], [12.786, 11.072, 12.17], [3.198, -0.001, 12.188], [9.585, 7.379, 11.051], [7.989, 10.15, 11.054], [7.98, 4.606, 11.062], [6.387, 7.376, 11.052], [6.39, 1.843, 11.08], [4.787, 4.605, 11.075], [4.797, -0.919, 11.081], [3.195, 1.846, 11.082], [11.189, 10.154, 11.058], [1.605, -0.916, 11.07], [7.989, 6.457, 9.363], [6.391, 9.224, 9.363], [6.391, 3.69, 9.363], [4.793, 6.457, 9.363], [4.793, 0.922, 9.363], [3.196, 3.69, 9.363], [3.196, -1.845, 9.363], [1.598, 0.922, 9.363], [9.586, 9.224, 9.363], [7.989, 11.992, 9.363], [9.586, 7.38, 7.686], [7.989, 10.147, 7.686], [7.989, 4.612, 7.686], [6.391, 7.38, 7.686], [6.391, 1.845, 7.686], [4.793, 4.612, 7.686], [4.793, -0.922, 7.686], [3.196, 1.845, 7.686], [11.184, 10.147, 7.686], [1.598, -0.922, 7.686], [11.184, 8.302, 6.503], [9.586, 11.07, 6.503], [9.586, 5.535, 6.503], [7.989, 8.302, 6.503], [7.989, 2.768, 6.503], [6.391, 5.535, 6.503], [6.391, 0.0, 6.503], [4.793, 2.768, 6.503], [4.793, -2.767, 6.503], [3.195, 0.0, 6.503], [7.988, 6.458, 5.5], [6.39, 9.225, 5.5], [6.39, 3.69, 5.5], [4.793, 6.458, 5.5], [4.793, 0.923, 5.5], [3.195, 3.69, 5.5], [3.195, -1.844, 5.5], [1.597, 0.923, 5.5], [9.586, 9.225, 5.5], [7.988, 11.992, 5.5], [16.319, 11.776, 17.012], [13.868, 11.933, 16.914], [16.228, 9.366, 16.87], [16.456, 14.132, 16.942], [18.778, 11.561, 16.975], [19.015, 16.306, 16.96], [16.604, 16.515, 17.007], [18.936, 13.91, 17.006], [19.124, 18.709, 17.045], [21.441, 16.138, 17.024], [21.636, 20.974, 16.996], [19.219, 21.136, 16.884], [21.595, 18.552, 17.015], [21.782, 23.385, 17.026], [24.098, 20.806, 17.048], [17.501, 10.446, 18.815], [15.072, 10.642, 18.832], [12.617, 10.831, 18.838], [17.617, 12.842, 18.854], [15.147, 13.034, 18.828], [20.18, 15.039, 18.845], [17.741, 15.222, 18.832], [15.295, 15.411, 18.843], [20.292, 17.442, 18.847], [17.842, 17.629, 18.86], [22.842, 19.672, 18.841], [20.394, 19.852, 18.835], [17.957, 20.035, 18.829], [22.944, 22.086, 18.834], [20.482, 22.255, 18.833], [16.345, 11.735, 20.72], [13.895, 11.92, 20.72], [16.238, 9.337, 20.72], [16.451, 14.134, 20.72], [18.795, 11.551, 20.72], [19.008, 16.348, 20.72], [16.558, 16.532, 20.72], [18.901, 13.949, 20.72], [19.114, 18.746, 20.72], [21.458, 16.163, 20.72], [21.671, 20.96, 20.72], [19.221, 21.144, 20.72], [21.564, 18.561, 20.72], [21.777, 23.358, 20.72], [24.12, 20.775, 20.72], [17.517, 10.444, 22.5], [15.067, 10.628, 22.5], [12.617, 10.813, 22.5], [17.623, 12.842, 22.5], [15.173, 13.027, 22.5], [20.18, 15.056, 22.5], [17.73, 15.24, 22.5], [15.28, 15.425, 22.5], [20.286, 17.454, 22.5], [17.836, 17.639, 22.5], [22.842, 19.668, 22.5], [20.392, 19.853, 22.5], [17.943, 20.037, 22.5], [22.949, 22.067, 22.5], [20.499, 22.251, 22.5]]}, "run_times": ["search of a film's placings with PET-MAD (140 atoms): 84 s on 16 vCPUs (AMD EPYC).", "r²SCAN+rVV10 relaxation of a slab, 5 runs (60 to 140 atoms): 104 to 481 s each on 16 vCPUs (Intel Xeon)."]}